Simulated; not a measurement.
{"formula": "BaTiS3", "space_group": "Cmc2_1", "property": "electric field gradients and quadrupole couplings", "method": {"name": "r²SCAN", "program": "dft", "known_error": "In our tests on 74 crystals, 83 quadrupole couplings of various elements lay typically 10% from the measured ones, and within 25% four times in five, though small ones can be far off."}, "notes": ["The gradients are for atoms at rest. Vzz is the tensor's principal value of largest size. A coupling is the size of eQVzz/h, for the isotope's tabulated quadrupole moment Q (Stone, IAEA, INDC(NDS)-0833, 2021). A site's number counts its element's sites in the structure's order."], "caution": "The crystal's structure or ground state is in some doubt; see the notes after the results.", "structure": {"cell": {"a": 6.798, "b": 11.794, "c": 5.836}, "sites": [["Ba", "4a", 0, 0.1655, 0], ["Ti", "4a", 0, 0.4772, 0.2654], ["S", "4a", 0, 0.328, 0.5052], ["S", "8b", 0.2444, 0.4211, 0.9911]], "relaxed_in": "r²SCAN", "starting_structure": "a calculated one from the Open Quantum Materials Database"}, "values": {"sites": {"Ba": {"Vzz_1e21_V_per_m2": 5.13, "asymmetry": 0.18, "isotope": "137Ba", "quadrupole_coupling_size_MHz": 29.2, "highest_NQR_line_MHz": 14.7}, "Ti": {"Vzz_1e21_V_per_m2": -2.55, "asymmetry": 0.79, "Vzz_axis": "along c", "isotope": "49Ti", "quadrupole_coupling_size_MHz": 15.2, "highest_NQR_line_MHz": 3.05}, "S1": {"Vzz_1e21_V_per_m2": 4.53, "asymmetry": 0.16, "isotope": "33S", "quadrupole_coupling_size_MHz": 7.6, "highest_NQR_line_MHz": 3.81}, "S2": {"Vzz_1e21_V_per_m2": -3.14, "asymmetry": 0.21, "isotope": "33S", "quadrupole_coupling_size_MHz": 5.27, "highest_NQR_line_MHz": 2.65}}}, "ground_state": {"method": "r²SCAN", "program": "dft", "energy_above_hull_meV_per_atom": 0, "magnetic_order": "none"}, "notes_on_the_results": {"notes": ["The remaining notes are on the crystal's structure and ground state.", "In r²SCAN, a gap as narrow as this crystal's is often half the real one, or less."]}, "run_times": {"this_property": ["r²SCAN single point with electric field gradients (10 atoms, 200 k-points): 17 s on 4 vCPUs (AMD EPYC)."]}}